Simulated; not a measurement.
{"formula": "MnF2", "space_group": "Fm-3m", "property": "magnetocrystalline anisotropy and orbital moments", "method": {"name": "r²SCAN with spin–orbit coupling, in the projected form, by second variation", "program": "dft", "known_error": "On insulators with first-row d³ or high-spin d⁵ ions in our tests, it missed the measured anisotropy by up to 0.35 meV per magnetic atom. On eight of those in the DFT code, second variation missed by up to 0.13 meV, which was half of that crystal's measured value, and gave the wrong sign for one with a tiny anisotropy. r²SCAN has no unique form for spins that can tilt. On 60 random magnets with small cells, in the DFT code but with older PAW data and coarser k-meshes, the spin–orbit part in its multicollinear form, which we trust less, differed from the projected form's by a median of 21%, and had the other sign for 6. In the projected form, second variation came within 10% of self-consistent runs for 56 of the 58 of those that had both."}, "notes": ["Spin–orbit coupling is added to the collinear state by second variation. In r²SCAN the spin moments within atomic spheres are Mn ±4.38 μB. This calculation leaves out the U, so its moments and gap differ from the ground state's. Without spin–orbit coupling, and on a rough k-mesh, the gap is about 3.5 eV.", "The anisotropy is for 0 K, and includes the dipolar energy.", "The remaining notes are on the crystal's structure and ground state.", "In our tests on five chlorides and bromides, the gap in r²SCAN with a U was up to 1.5 eV too narrow. We have tested no fluoride, whose gap may be several eV too narrow.", "r²SCAN+U can choose the wrong magnetic order, or give one to a crystal that really has none."], "caution": "The crystal's structure or ground state is in some doubt; see the notes after the results.", "structure": {"cell": {"a": 5.173}, "sites": [["Mn", "4a", 0, 0, 0], ["F", "8c", 0.25, 0.25, 0.25]], "relaxed_in": "r²SCAN+U (U = 1.7 eV on Mn)", "starting_structure": "a calculated one from the Alexandria database"}, "values": {"anisotropy_constant_MJ_per_m3": 0.19, "anisotropy_energy_meV_per_magnetic_atom": 0.041, "easy_axis": "c", "direction_is_clear_of_the_known_error": false}, "ground_state": {"method": "r²SCAN+U", "program": "dft", "energy_above_hull_meV_per_atom": 27, "magnetic_order": "antiferromagnetic"}, "notes_on_the_results": {"notes": ["In the calculated order, spins are opposed in 2/3 of the Mn–Mn pairs at 3.66 Å and in 1/3 at 5.17 Å. The real crystal's pattern can be another.", "The easy axis comes out as c. Spins at right angles to it, along a, cost 0.041 meV per magnetic atom more, so K = 0.189 MJ/m³. K is less than semilocal functionals usually miss by in an insulator, so which direction is easier isn't settled. The order has less symmetry than the crystal, and this is for the domain whose spins are reversed by the shortest step along c and kept by that along a.", "In meV per magnetic atom, the energy along a less that along c is made of −0.001 from spin–orbit coupling in second variation and +0.041 from the dipolar fields between the atoms (without a sample's shape). Half the change in each element's spin–orbit energy is Mn −0.001, F +0.000. That splits what two elements cause together equally between them, and would add up to the first part if second order were exact.", "Orbital moments projected on orthogonalised (Löwdin) atomic orbitals are all under 0.002 μB.", "The dipolar part is summed over the spin density of the run without spin–orbit coupling. It leaves out each atom's field on itself, taking an atom to be all the points that lie nearest to it.", "In its projected form, r²SCAN sees the spin density only along the direction that is being tested, so a tilt of the spins away from that direction has no exchange field.", "The finest k-mesh has 600 points, with a smearing of 0.05 eV. The directions are compared by their free energies at that smearing. The PAW data and the cutoff, of 627 eV, are the defaults of the DFT code.", "The remaining notes are on the crystal's structure and ground state.", "The crystal lies 27 meV per atom above another structure of this formula, a measured one (COD 9007535) in space group P4_2/mnm."]}, "run_times": {"this_property": ["r²SCAN single point (12 atoms, 75 k-points, spin-polarised): 9 s on 4 vCPUs (Intel Xeon).", "NumPy and SciPy, dipolar sum over the spin density: 6 s on 4 vCPUs (Intel Xeon).", "r²SCAN single point with force-theorem magnetic anisotropy, continued from the converged state (12 atoms, 75 k-points, 600-point k-mesh for the non-self-consistent bands, spin-polarised): 67 s on 4 vCPUs (Intel Xeon).", "Together these used 5.5 vCPU-minutes."]}}